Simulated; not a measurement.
{"formula": "La3SbS2", "space_group": "Immm", "property": "Bader charges", "method": {"name": "r²SCAN+rVV10, with Bader's analysis of the density", "program": "our DFT code", "known_error": "In our tests on over 100 crystals, our DFT code's and VASP's mean charges of an element differed by 0.01 e in the median, and by about 0.3 e at most, in perchlorates, where our DFT code's match a calculation with all the electrons."}, "notes": ["A Bader charge is not an oxidation state: in a salt it's usually smaller, and in an alloy it also counts how the atoms share the space.", "Our own script averages the atoms' charges, and gives any maximum of the density on a bond between two like atoms of a non-metal or metalloid to those atoms.", "Electrons between the atoms, as in an electride, count as an atom's unless the density has a maximum there.", "The values leave out spin–orbit coupling."], "structure": {"cell": {"a": 4.31, "b": 6.15, "c": 12.871}, "sites": [["La", "2a", 0, 0, 0], ["La", "4i", 0, 0, 0.3202], ["Sb", "2d", 0.5, 0, 0.5], ["S", "4j", 0.5, 0, 0.1633]], "relaxed_in": "r²SCAN+rVV10", "starting_structure": "a calculated one from the Alexandria database"}, "values": {"mean_charges_e": {"La": 1.58, "Sb": -1.69, "S": -1.53}, "mean_basin_volumes_Å3": {"La": 23.4, "Sb": 40.7, "S": 29.8}}, "ground_state": {"method": "r²SCAN+rVV10", "program": "our DFT code", "energy_above_hull_meV_per_atom": 57, "magnetic_order": "none"}, "run_times": {"this_property": ["Our DFT code, r²SCAN+rVV10 single point with Bader charges (6 atoms, 540 k-points): 25 s on 4 vCPUs (AMD EPYC)."]}}